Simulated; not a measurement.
{"material": "amorphous Ge₂₇Si₂₀Te₅₃", "nominal_atomic_percent": {"Ge": 27.0, "Si": 20.0, "Te": 53.0}, "how_its_cells_were_made": "A learned potential (a NEP) cooled 6 melts of about 100 atoms (starting temperature 1200 K) at 0.7 K/ps, under 0.3 GPa, and another, PET-MAD, annealed them. VASP, in r²SCAN+rVV10 without spin, then relaxed each glass's atoms and volume at 0 K. The melts were cooled under a load, which was chosen to bring six trial glasses near their measured densities. So fast a quench leaves more disorder than a real glass has, and the composition may really crystallise or unmix.", "cells": 6, "density": {"method": "The volume that VASP's r²SCAN+rVV10 gave after the learned potential's quench.", "known_error": "It was about 4% under the measured density in 32 chalcogenide glasses and films.", "g_per_cm3": 4.83}, "thermal_conductivity": {"method": "Calculated by the harmonic theory of Allen and Feldman, in r²SCAN+rVV10 without spin, by our plane-wave PAW DFT code. That relaxed each cell's atoms again at its volume, to 0.003 eV/Å, and found its force constants by perturbation theory, at 300 eV and Γ. They were interpolated to 4×4×4 wavevectors. The long-ranged forces of the Born charges are left out in every cell, where the filled and empty levels at that k-point, which may be a defect's, lie within 0.5 eV, and the levels there are smeared by 0.05 eV. A mode's diffusivity sums its couplings to the others by the heat flux, and we gave that sum's delta function a Gaussian's standard deviation of 0.35 to 0.36 meV, which is four spacings of the lower half of the modes. The modes have Bose–Einstein statistics, and the structure is frozen at every temperature. Anharmonicity, the long free paths of sound waves, any electrons' heat and a film's interfaces are left out.", "known_error": "It usually reads low, and it failed its check on changes. For about 35 chalcogenide glasses and films at room temperature, it gave a median of about 0.75 of the measured value, and 0.6 to 1.15 for eight in ten. Most bulk selenides read about 0.7, as did Ge₂Sb₂Te₅, the best-measured film, while one laboratory's films and two Te-rich glasses mostly read high. It followed the changes among bulk Ge–Ga–Se glasses, but among like tellurides it did worse than assuming none. Other temperatures are unchecked, and many such glasses soften or crystallise below 600 K.", "numerical_tests": "In tests on about ten chalcogenide cells, another k-point moved the value at 300 K by up to 4%, and the recommended 500 eV by about 1% at most. Leaving out the Born charges' forces lowered it by 2 to 6%. VASP's force constants, with our own sum, gave 7% more in one cell. Twice the atoms moved GeSe₂'s by −1 ± 3%.", "at_300_k_w_per_m_k": 0.138, "its_standard_error_over_the_cells": 0.003, "by_cell_at_300_k_w_per_m_k": {"1": 0.144, "2": 0.132, "3": 0.147, "4": 0.136, "5": 0.126, "6": 0.143}, "thermal_diffusivity_at_300_k_mm2_per_s": 0.113, "by_temperature_w_per_m_k": {"100 K": 0.128, "150 K": 0.134, "200 K": 0.136, "250 K": 0.137, "300 K": 0.138, "400 K": 0.139, "500 K": 0.139, "600 K": 0.139}}, "minimum_thermal_conductivity": {"method": "Cahill and Pohl's formula, for comparison, with the speeds of sound from Voigt's averages of VASP's r²SCAN+rVV10 elastic constants. For those a learned potential proposed how the ions follow a strain.", "known_error": "It reads high. For about 35 chalcogenides, the value at 300 K was a median 1.3 times the measured one, and 1.1 to 2.1 for eight in ten. Such cells' Young's moduli average about 14% under the measured ones, so the speeds are probably a little low.", "longitudinal_and_transverse_speeds_km_per_s": [2.62, 1.48], "at_300_k_w_per_m_k": 0.3, "at_high_temperature_w_per_m_k": 0.31}, "thermodynamics": {"method": "Our harmonic sums over the same r²SCAN+rVV10 modes of our DFT code, at constant volume.", "known_error": "They weren't checked against measurements. They leave out anharmonicity, expansion, the glass transition and the configurational entropy.", "heat_capacity_j_per_g_k": {"100 K": 0.186, "150 K": 0.218, "200 K": 0.236, "250 K": 0.246, "300 K": 0.252, "400 K": 0.259, "500 K": 0.262, "600 K": 0.264}, "vibrational_entropy_at_300_k_j_per_k_and_mole_of_atoms": 41.5, "zero_point_energy_mev_per_atom": 28.0}, "vibrations": {"method": "Our sums over the same harmonic r²SCAN+rVV10 modes and Allen–Feldman diffusivities of our DFT code, with the cells pooled. A participation ratio is 1 where all atoms share a mode's energy equally.", "known_error": "They weren't checked against measurements. In four cells of various glasses, VASP's wavenumbers agreed within about 5 cm⁻¹ (root mean square). So small a cell describes the lowest band poorly, and overstates a localised mode's participation ratio.", "columns": ["per cent of the modes", "their mean diffusivity in mm²/s", "per cent of the conductivity at 300 K", "their mean participation ratio at Γ"], "by_wavenumber_per_cm": {"0 to 50": [16.9, 0.306, 48.5, 0.35], "50 to 100": [30.2, 0.146, 41.0, 0.4], "100 to 150": [13.7, 0.047, 5.9, 0.21], "150 to 200": [12.8, 0.023, 2.6, 0.12], "200 to 250": [7.6, 0.012, 0.8, 0.07], "250 to 300": [2.7, 0.003, 0.1, 0.05], "300 to 350": [6.2, 0.011, 0.5, 0.04], "350 to 400": [6.5, 0.013, 0.6, 0.05], "400 to 450": [1.8, 0.003, 0.0, 0.04], "450 to 500": [1.4, 0.001, 0.0, 0.03], "500 to 550": [0.1, 0.008, 0.0, 0.05]}}, "run_times": ["r²SCAN+rVV10 relaxation, perturbation theory and Allen–Feldman sums in our DFT code, 6 runs (100 atoms): 934 to 1,113 s each on 16 vCPUs (AMD EPYC)."]}